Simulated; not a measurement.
{"formula": "Fe8Cu", "space_group": "I4/mmm", "property": "magnetic ground state among collinear orders", "method": {"name": "r²SCAN", "program": "dft", "known_error": "On metals of V to Ni other than oxides and halides in our tests, it told rightly whether a magnet has a net moment or is an antiferromagnet in 82 of 96, made strong magnets' net moments 14% too large on average, and gave moments to 13 of 22 that have no magnetic order. Its competing phases and elements may have used any of our builds. Put on one zero, their energies agreed within 0.13 meV per atom in nine of ten, but about one magnetic run in fifty ended in another state."}, "notes": ["The moments are spins alone, and a site's is that within a sphere whose radius is about 0.4 of its atom's shortest bond.", "A label such as Fe1 counts that element's sites, in the structure's order.", "Moments that are too large can reverse the polarisation's sign, as they do in iron.", "r²SCAN puts the magnetic metals Cr, Fe and Co too low in energy beside many of their compounds, so one that has been made can seem unstable, most of all where that element is among its competing phases.", "In our tests r²SCAN made most magnetic metals' net moments too large, a few by over half. A weak moment can be several times too large, and even a large one may not be real."], "caution": "Some of these results are doubtful; see the notes after them.", "values": {"magnetic_order": "ferromagnetic", "kind_of_order_is_decided_in_this_method": true, "net_moment_μB_per_formula_unit": 21.76, "magnetisation_T": 2.39, "site_moments_μB": {"Fe1": 2.9, "Fe2": 2.78, "Cu": 0.16}, "spin_polarisation_at_fermi_level_percent": -64, "list_of_orders": [{"order": "parallel spins", "energy_meV_per_magnetic_atom": 0}, {"order": "spins opposed in 1/4 of the Fe1–Fe1 pairs at 2.46 Å and 1/4 of the Fe1–Fe2 pairs at 2.48 Å", "energy_meV_per_magnetic_atom": 167}, {"order": "spins opposed in all of the Fe1–Fe1 pairs at 2.46 Å and half of the Fe1–Fe2 pairs at 2.48 Å", "energy_meV_per_magnetic_atom": 240}]}, "structure": {"cell": {"a": 8.473, "c": 2.952}, "sites": [["Fe", "8h", 0.3321, 0.3321, 0], ["Fe", "8i", 0.3332, 0, 0], ["Cu", "2a", 0, 0, 0]], "relaxed_in": "r²SCAN", "starting_structure": "a calculated one from the Alexandria database"}, "ground_state": {"method": "r²SCAN", "program": "dft", "energy_above_hull_meV_per_atom": 40}, "notes_on_the_results": {"notes": ["By their coarse meshes of k-points, the list's energies can be several meV off.", "The polarisation is averaged over about 0.1 eV, and is negative since it favours the minority spin.", "This is the lowest state found from 11 collinear starts. The list's distances and energies, per Fe, are from rougher runs with fewer k-points, on the structure relaxed from parallel spins. With the two compared states relaxed and with the full k-points, the best other state of short period (spins opposed in all of the Fe1–Fe1 pairs at 2.46 Å and half of Fe1–Fe2 at 2.48 Å) lies 234 meV per Fe higher. An order that turns over less often, as with two layers up and two down, or unevenly, as with one spin in four, lies closer to parallel spins, at +152 meV per Fe with the full k-points, but isn't counted as the best other state. The list leaves out further states, from +250 up."]}}